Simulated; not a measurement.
{"formula": "Na3Bi2VSe6", "space_group": "C2/m", "property": "orbital make-up of the electronic states", "method": {"name": "r²SCAN+rVV10, with Löwdin's projections of the states", "program": "our DFT code", "known_error": "In our tests on 61 crystals, our DFT code and VASP agreed within 0.05 eV on a centre and 1 point on a share nine times in ten, but another choice of orbitals often changes a share by 10 to 60% of itself, and typically moves a centre by 0.1 eV, or by 0.3 for an early metal's d and 0.7 for a metal's p."}, "notes": ["Our DFT code projects the states on free atoms' orbitals, made orthogonal by Löwdin's method, and our own script averages over energy, so counts and shares are approximate.", "The values leave out spin–orbit coupling.", "The remaining notes are on the crystal's structure and ground state.", "Without spin–orbit coupling, the gap in r²SCAN+rVV10 of a compound of Pb, Bi or Po can be far wider than the real one, as it is in PbTe and Bi₂Te₃.", "r²SCAN+rVV10 can choose the wrong magnetic order, or give one to a crystal that really has none."], "caution": "The crystal's structure or ground state is in some doubt; see the notes after the results.", "structure": {"cell": {"a": 7.04, "b": 12.201, "c": 7.254, "beta": 108.97}, "sites": [["Na", "2a", 0, 0, 0], ["Na", "4g", 0, 0.3231, 0], ["Bi", "4h", 0, 0.1656, 0.5], ["V", "2d", 0, 0.5, 0.5], ["Se", "4i", 0.277, 0, 0.7273], ["Se", "8j", 0.2285, 0.3479, 0.7284]], "relaxed_in": "r²SCAN+rVV10", "starting_structure": "a calculated one from the Alexandria database"}, "values": {"filled_shells": null, "shares_of_the_band_edges_percent": null}, "ground_state": {"method": "r²SCAN+rVV10", "program": "our DFT code", "energy_above_hull_meV_per_atom": 26, "magnetic_order": "ferromagnetic"}, "notes_on_the_results": {"notes": ["A run for this analysis departs from the ground state's: the bands overlap by at least 0.02 eV where they had a gap of 0.27, though this report still divides filled states from empty ones at the valence-band top. So one of the two isn't converged, or they are in different states. For that reason its figures, which follow, don't count as the crystal's values. Filled states per atom, of the shells that this analysis covers, with their centre, and in brackets their mean energies around the 10% and the 90% mark: Bi 6s, 2.0 electrons at −10.50 eV (−13.89 to −3.77); Bi 6p, 2.3 electrons at −4.45 eV (−11.45 to −2.21); V 3d, 3.6 electrons at −1.39 eV (−3.64 to −0.12); Se 4p, 4.8 electrons at −2.54 eV (−4.43 to −1.11). Energies are from the valence-band top, and states are counted down to −17 eV. A shell may have gaps between its marks, and a little weight in a distant band can pull either one far out.", "A run for this analysis departs from the ground state's: the bands overlap by at least 0.02 eV where they had a gap of 0.27, though this report still divides filled states from empty ones at the valence-band top. So one of the two isn't converged, or they are in different states. For that reason its figures, which follow, don't count as the crystal's values. States within 0.3 eV of the valence-band top: 68% V 3d, 25% Se 4p, 2% Bi 6s, 2% Bi 6p and 3% in other orbitals. The highest filled state itself is 68% V 3d, 26% Se 4p, 2% Bi 6s, 1% Bi 6p and 3% in other orbitals. States within 0.3 eV of the conduction-band bottom: 60% V 3d, 33% Se 4p, 4% Bi 6s, 1% Bi 6p and 3% in other orbitals. The lowest empty state itself is 72% V 3d, 19% Se 4p, 2% Bi 6s and 7% in other orbitals. The analysis covers only Bi 6s, Bi 6p, V 3d and Se 4p, so any other shell, such as the s of Na and V, counts among the other orbitals, however large its part. The other spin's edge lies 0.32 eV below the top and 1.21 eV above the bottom. The top and the bottom have the same spin.", "The remaining notes are on the crystal's structure and ground state.", "A distortion to a lower symmetry strains the crystal by up to 0.2% and shifts atoms by up to 0.02 Å, which is averaged out in the structure that is given."]}, "run_times": {"this_property": ["Our DFT code, r²SCAN+rVV10 single point with density of states (48 atoms, 60 k-points, 192-point k-mesh for the density of states, spin-polarised): 45 min on 16 vCPUs (Intel Xeon).", "Our DFT code, r²SCAN+rVV10 single point with density of states (48 atoms, 108 k-points, 192-point k-mesh for the density of states, spin-polarised): 42 min on 32 vCPUs (Intel Xeon).", "Together these used 34 vCPU-hours."]}}